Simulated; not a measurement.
{"formula": "Sr2YbRuO6", "space_group": "P2_1/c", "property": "Mössbauer parameters", "of": {"nucleus": "99Ru"}, "method": {"name": "r²SCAN", "program": "dft", "known_error": "In our tests its isomer shifts missed 11 measured ones by 0.06 mm/s on average, of a range of 1.9."}, "notes": ["The parameters are for atoms at rest. Velocities are for the γ ray of 89.4 keV. The coupling is eQVzz, for the excited level's tabulated quadrupole moment Q of +231 mb (Stone, IAEA, INDC(NDS)-0833, 2021).", "The hyperfine field rests on the calculated magnetic order, leaves out its orbital and dipolar parts, which can be as large, and isn't given as a value. In our tests on two oxides, with parallel spins, it was 0.9 and 2.9 times the measured one.", "The isomer shift is against Ru metal, from the density at the nucleus by a straight line that is fitted to the measured shifts of 11 sites. Four of those are complex ions, which we calculated in salts of our own choice. We haven't compared this nucleus's calculated couplings with measured ones.", "Spin–orbit coupling is left out, which can move the gradients at and beside Yb. In our tests it moved some heavy elements' by next to nothing, and Bi's in Bi₂Se₃ by over half.", "The gradients are those of the magnetic state, whose order, uneven filling of the orbitals or slight distortion can give a site a gradient or an asymmetry that the structure's symmetry forbids.", "The gradient at Ru depends on how its open d shell is filled, which spin–orbit coupling, left out here, can change. In our tests on four salts of Fe with nearly degenerate d orbitals, the splittings were mostly 1.6 to 3 times too large.", "The remaining notes are on the crystal's structure and ground state.", "r²SCAN binds trivalent Yb too weakly, by about 0.6 eV for each Yb atom beyond its usual error, and divalent YbCl₂ by 0.4, in our tests against measurement. It also puts Yb's filled 4f levels too high, which narrows the gap of a compound of divalent Yb or closes it.", "Beside the open 4f shell of trivalent Ce, Eu or Yb, the gap in r²SCAN usually opens at the 4f levels, and was 4 to 8 times too narrow in our tests on five oxides.", "With spin–orbit coupling a gap in r²SCAN is usually too narrow, so it needn't be nearer the real one than the gap without.", "The magnetic orders were compared without spin–orbit coupling, which is strong on Ru, and can change which is lowest.", "r²SCAN can choose the wrong magnetic order, or give one to a crystal that really has none."], "caution": "The crystal's structure or ground state is in some doubt; see the notes after the results.", "values": {"sites": {"Ru": {"isomer_shift_mm_per_s": 0.08, "quadrupole_coupling_mm_per_s": 0.05, "Vzz_1e21_V_per_m2": 0.65, "asymmetry": 0.29, "Vzz_axis": "at 33° to its shortest bond (to O)", "contact_hyperfine_field_T": null}}}, "structure": {"cell": {"a": 5.742, "b": 5.745, "c": 9.918, "beta": 125.07}, "sites": [["Sr", "4e", 0.2569, 0.029, 0.7509], ["Yb", "2a", 0, 0, 0], ["Ru", "2d", 0.5, 0, 0.5], ["O", "4e", 0.1976, 0.0143, 0.2645], ["O", "4e", 0.2673, 0.7052, 0.0342], ["O", "4e", 0.3343, 0.2307, 0.0365]], "relaxed_in": "r²SCAN", "starting_structure": "a calculated one from the Materials Project"}, "ground_state": {"method": "r²SCAN", "program": "dft", "energy_above_hull_meV_per_atom": 0, "magnetic_order": "antiferromagnetic"}, "notes_on_the_results": {"notes": ["At Ru the calculation gives a contact hyperfine field of size 48.6 T.", "By Löwdin's projections, Ru's d orbitals hold 5.94 electrons, and dxy + dx²−y² − (dxz + dyz)/2 − dz² is 0.00, with z along the axis of Vzz. These counts move charge from anions to cations, so they compare only between sites with like neighbours, and to about 0.03 electron. A positive imbalance makes Vzz more positive, but uneven p orbitals, which aren't counted, often outweigh it.", "The remaining notes are on the crystal's structure and ground state.", "The ground state's band edges weren't searched for again with spin–orbit coupling, so its gap with that may be too wide."]}, "run_times": {"this_property": ["r²SCAN single point with electric field gradients (40 atoms, 75 k-points, spin-polarised): 4.0 min on 16 vCPUs (AMD EPYC).", "r²SCAN single point (40 atoms, 75 k-points, spin-polarised): 4.3 min on 16 vCPUs (AMD EPYC).", "Together these used 2.2 vCPU-hours."]}}